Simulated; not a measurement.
{"formula": "AcVO4", "space_group": "I4_1/amd", "property": "electric field gradients and quadrupole couplings", "method": {"name": "r²SCAN", "program": "dft", "known_error": "In our tests on 74 crystals, 83 quadrupole couplings of various elements lay typically 10% from the measured ones, and within 25% four times in five, though small ones can be far off."}, "notes": ["The gradients are for atoms at rest. Vzz is the tensor's principal value of largest size. A coupling is the size of eQVzz/h, for the isotope's tabulated quadrupole moment Q (Stone, IAEA, INDC(NDS)-0833, 2021).", "We haven't compared a gradient at Ac with measurement, so the known error doesn't cover it.", "The values leave out spin–orbit coupling.", "The remaining notes are on the crystal's structure and ground state.", "In our tests on thirteen oxides of pentavalent V, the gap in r²SCAN was from 13% narrower than the measured one to 30% wider, and more often wider."], "values": {"sites": {"Ac": {"Vzz_1e21_V_per_m2": -4.66, "asymmetry": 0.0}, "V": {"Vzz_1e21_V_per_m2": -4.52, "asymmetry": 0.0, "Vzz_axis": "along c", "isotope": "51V", "quadrupole_coupling_size_MHz": 5.69, "highest_NQR_line_MHz": 1.22}, "O": {"Vzz_1e21_V_per_m2": 2.07, "asymmetry": 0.25, "isotope": "17O", "quadrupole_coupling_size_MHz": 1.28, "highest_NQR_line_MHz": 0.38}}}, "structure": {"origin_choice": 2, "cell": {"a": 7.644, "c": 6.712}, "sites": [["Ac", "4a", 0, 0.75, 0.125], ["V", "4b", 0, 0.25, 0.375], ["O", "16h", 0, 0.0763, 0.2135]], "relaxed_in": "r²SCAN", "starting_structure": "a calculated one, made by putting other elements into a structure from the Materials Project or the Crystallography Open Database and relaxing it with the learned potential PET-OMat"}, "ground_state": {"method": "r²SCAN", "program": "dft", "energy_above_hull_meV_per_atom": 0, "magnetic_order": "none"}, "notes_on_the_results": {"notes": ["By Löwdin's projections, V's d orbitals hold 3.26 electrons, and dxy + dx²−y² − (dxz + dyz)/2 − dz² is −0.04, with z along the axis of Vzz. These counts move charge from anions to cations, so they compare only between sites with like neighbours, and to about 0.03 electron. A positive imbalance makes Vzz more positive, but uneven p orbitals, which aren't counted, often outweigh it."]}, "run_times": {"this_property": ["r²SCAN single point with electric field gradients (12 atoms, 192 k-points): 16 s on 4 vCPUs (Intel Xeon).", "r²SCAN single point (12 atoms, 192 k-points): 24 s on 4 vCPUs (Intel Xeon).", "Together these used 2.7 vCPU-minutes."]}}